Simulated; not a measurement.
{"formula": "AgBiS2", "space_group": "R-3m", "property": "Seebeck coefficient against doping and temperature", "of": {"carriers": "electrons"}, "method": {"name": "Boltzmann equation at a constant relaxation time, on HSE06's bands with spin–orbit coupling, as our own script fitted them to its levels and r²SCAN's", "program": "The DFT code and BoltzTraP2 26.3.1", "known_error": "In our tests on 16 doped crystals with gaps under 1 eV in r²SCAN, it missed 66 measured coefficients by 20 μV/K in the median, and nine in ten by under 70."}, "notes": ["BoltzTraP2 interpolated the bands from 666 k-points that symmetry leaves distinct, and misses further points near the edges by about 1 meV.", "Each mass is that of one parabolic band with as many electrons and the same conductivity or Seebeck coefficient. Those are of the electrons alone, and count the undoped crystal's own among them.", "While one sign of carrier conducts, the coefficient depends on how the relaxation time changes with energy, and not on its length. The second set of values has scattering in proportion to the density of states, which in doped crystals missed measurements by more, nearly always falling short, and sometimes had the wrong sign.", "Doping only moves the Fermi level in the static crystal's bands, which is crude at 10²¹ per cm³. Phonon drag and polarons are left out, and whether the crystal can be so doped or so heated isn't calculated.", "The remaining notes are on the crystal's structure and ground state.", "A measured crystal that otherwise matches it is reported with a distortion to a lower symmetry, which the calculated one lacks.", "A real form can lie above another if it is made at high pressure or temperature. DFT can also misrank two forms, as r²SCAN puts rutile above anatase, and hcp Co above bcc.", "r²SCAN puts Cu's and Ag's filled d levels too high, so such a compound's gap is typically 0.6 to 1.1 eV too narrow, and can close.", "With spin–orbit coupling a gap in r²SCAN is usually too narrow, so it needn't be nearer the real one than the gap without."], "caution": "Some of these results are doubtful; see the notes after them.", "structure": {"cell": {"a": 4.027, "c": 19.014}, "sites": [["Ag", "3a", 0, 0, 0], ["Bi", "3b", 0, 0, 0.5], ["S", "6c", 0, 0, 0.2524]], "relaxed_in": "r²SCAN", "starting_structure": "a measured one from the Crystallography Open Database"}, "values": {"net_doping_per_cm3": [1e+18, 1e+19, 1e+20, 1e+21], "seebeck_coefficient_microvolt_per_K": {"300 K": [-449, -259, -89, -31], "600 K": [-502, -334, -145, -54], "900 K": [41, -310, -191, -79]}, "seebeck_coefficient_with_scattering_by_density_of_states_microvolt_per_K": {"300 K": [-357, -182, -69, -2], "600 K": [-469, -283, -110, 2], "900 K": [-289, -314, -142, -9]}, "seebeck_coefficient_by_axis_microvolt_per_K": {"a": {"300 K": [-450, -260, -90, -25], "600 K": [-510, -334, -145, -46], "900 K": [-53, -327, -188, -70]}, "c": {"300 K": [-377, -185, -28, -103], "600 K": [0, -296, -183, -152], "900 K": [612, 233, -357, -188]}}, "conductivity_over_relaxation_time_1e18_per_ohm_m_s": {"300 K": [0.088, 0.86, 7.5, 35], "600 K": [0.077, 0.74, 6.7, 35], "900 K": [0.33, 0.7, 5.8, 34]}, "conductivity_over_relaxation_time_by_axis_1e18_per_ohm_m_s": {"a": {"300 K": [0.13, 1.3, 11, 48], "600 K": [0.11, 1.1, 9.9, 48], "900 K": [0.43, 1.0, 8.6, 48]}, "c": {"300 K": [0.0052, 0.045, 0.17, 7.0], "600 K": [0.0039, 0.025, 0.16, 7.5], "900 K": [0.14, 0.064, 0.26, 8.4]}}, "undoped_seebeck_coefficient_microvolt_per_K": {"600 K": 128, "900 K": 146}, "undoped_seebeck_coefficient_with_scattering_by_density_of_states_microvolt_per_K": {"600 K": -364, "900 K": -244}, "undoped_seebeck_coefficient_by_axis_microvolt_per_K": {"a": {"600 K": -6, "900 K": 49}, "c": {"600 K": 807, "900 K": 616}}, "undoped_conductivity_over_relaxation_time_1e18_per_ohm_m_s": {"600 K": 0.021, "900 K": 0.34}, "undoped_conductivity_over_relaxation_time_by_axis_1e18_per_ohm_m_s": {"a": {"600 K": 0.026, "900 K": 0.42}, "c": {"600 K": 0.01, "900 K": 0.17}}, "undoped_carriers_of_each_sign_per_cm3": {"600 K": 1.3e+17, "900 K": 2.3e+18}, "fermi_level_above_the_conduction_band_bottom_eV": {"300 K": [-0.06, 0.0, 0.1, 0.41], "600 K": [-0.19, -0.07, 0.08, 0.4], "900 K": [-0.26, -0.16, 0.04, 0.38]}, "conductivity_mass_in_electron_masses": {"300 K": [0.32, 0.33, 0.38, 0.81], "600 K": [0.38, 0.38, 0.42, 0.81], "900 K": [0.44, 0.45, 0.49, 0.82]}, "seebeck_mass_in_electron_masses": {"300 K": [0.71, 0.73, 0.68, 1.0], "600 K": [0.67, 0.67, 0.63, 0.91], "900 K": [0.65, 0.65, 0.64, 0.92]}, "highest_power_factor_over_relaxation_time_1e10_W_per_m_K2_s": {"300 K": 7.7, "600 K": 14, "900 K": 22}, "doping_at_that_power_factor_per_cm3": {"300 K": 4e+19, "600 K": 7e+19, "900 K": 1e+21}, "seebeck_coefficient_at_that_power_factor_microvolt_per_K": {"300 K": -154, "600 K": -172, "900 K": -79}, "with_a_coefficient_of_at_least_100_microvolt_per_K": {"highest_power_factor_over_relaxation_time_1e10_W_per_m_K2_s": {"900 K": 22}, "doping_at_that_power_factor_per_cm3": {"900 K": 1e+20}, "seebeck_coefficient_at_that_power_factor_microvolt_per_K": {"900 K": -165}}, "gap_of_these_bands_eV": 0.67}, "ground_state": {"method": "r²SCAN", "program": "dft", "energy_above_hull_meV_per_atom": 10, "magnetic_order": "none"}, "notes_on_the_results": {"notes": ["The bands are r²SCAN's, corrected by a fit to HSE06's own levels at 59 k-points. Near the edges the fit misses a point that is left out of it by about 1 meV, on average.", "The bands have a gap of 0.67 eV, against a gap of 0.37 eV in r²SCAN with spin–orbit coupling.", "Within 0.3 eV of their bottom, the conduction bands have minima at Γ (one valley) and at the zone-boundary point k = (0, 0, 1.5) (one valley, 0.03 eV higher). Here k is in the reciprocal axes of the conventional cell. Valleys with a barrier of under 15 meV between them count as one.", "The undoped crystal's own electrons and holes change the coefficient by 10 μV/K or more up to 10¹⁸ per cm³ at 600 K and up to 10¹⁹ at 900 K, and the second set's often at heavier doping and lower temperature too. Those values, of which some even have their sign reversed, hang on the gap, and on giving electrons and holes the same relaxation time.", "The undoped values hang on the gap, and the coefficient above all on the assumption that electrons and holes have the same relaxation time. At 600 and 900 K the two sets disagree even in its sign, so the bands alone don't settle it. At 300 K the gap is too wide for the sums to give them.", "The values without an axis are for grains of all orientations side by side. It can conduct under 5% as well along c as it does at best, so the coefficient there is of little use, and a few carriers of the other sign can set it.", "The highest power factor is sought among the dopings of 10¹⁷ to 10²¹ per cm³ that give the coefficient the carriers' own sign, and leave the Fermi level within 0.5 eV of the gap. At 900 K it is still rising at one of those limits. At 900 K its coefficient is under 100 μV/K in size, so the carriers' own conduction of heat would leave a poor thermoelectric.", "The remaining notes are on the crystal's structure and ground state.", "The crystal's relaxation began in space group P-3m1 with 12 atoms in the primitive cell, and ended within 0.03 Å of the higher symmetry of space group R-3m.", "The crystal lies 10 meV per atom above another structure of this formula, one from our own calculations in space group P3_121."]}, "run_times": {"this_property": ["r²SCAN+SOC single point with band energies, 5 runs (4 atoms, 196 k-points): from 9 s (bands at 12 k-points) to 16 s (bands at 58 k-points) on 4 vCPUs (AMD EPYC), summing to 60 s.", "r²SCAN+SOC single point with band energies, 3 runs (4 atoms, 196 k-points): from 11 s (bands at 138 k-points) to 16 s (bands at 262 k-points) on 16 vCPUs (AMD EPYC), summing to 40 s.", "Gaussian-process model of a hybrid's correction to the bands, 3 runs: 1 to 2 s each on 4 vCPUs (AMD EPYC), summing to 5 s.", "HSE06+SOC single point with band energies, 2 runs (4 atoms, 108 k-points, light settings): 46 s (bands at 24 k-points) and 52 s (bands at 19 k-points) on 16 vCPUs (AMD EPYC).", "BoltzTraP2, band interpolation and Boltzmann transport (4 atoms, 3 bands, 666 irreducible k-points): 30 s on 4 vCPUs (AMD EPYC).", "BoltzTraP2, band interpolation and search for valleys (4 atoms, 3 bands, 666 irreducible k-points): 31 s on 4 vCPUs (AMD EPYC).", "Together these used 45 vCPU-minutes."]}}